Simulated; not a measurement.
{"formula": "AuCrI4", "space_group": "C2/c", "property": "magnetic ground state among collinear orders", "method": {"name": "r²SCAN+U+rVV10 (U = 1 eV on Cr)", "program": "dft", "known_error": "On oxides and halides with a U in our tests, it told rightly whether a magnet has a net moment or is an antiferromagnet in 158 of 184, missed measured ordered moments by 0.3 μB on average, and gave an order to 10 of 11 that really have none. Its competing phases and elements may have used any of our builds. Put on one zero, their energies agreed within 0.13 meV per atom in nine of ten, but about one magnetic run in fifty ended in another state."}, "notes": ["The moments are spins alone, and a site's is that within a sphere whose radius is about 0.4 of its atom's shortest bond.", "A label such as I1 counts that element's sites, in the structure's order.", "The values with spin–orbit coupling rest on a further run, with no atom moved and the spins started along c. All the others leave it out.", "In our tests on five chlorides and bromides, the gap in r²SCAN with a U was up to 1.5 eV too narrow.", "With spin–orbit coupling a gap in r²SCAN+U+rVV10 is usually too narrow, so it needn't be nearer the real one than the gap without."], "caution": "Some of these results are doubtful; see the notes after them.", "structure": {"cell": {"a": 7.037, "b": 19.799, "c": 6.894, "beta": 97.81}, "sites": [["Au", "4e", 0, 0.1556, 0.25], ["Cr", "4e", 0, 0.5514, 0.25], ["I", "8f", 0.2232, 0.4537, 0.4565], ["I", "8f", 0.2193, 0.3472, 0.9517]], "relaxed_in": "r²SCAN+U+rVV10 (U = 1 eV on Cr)", "starting_structure": "a calculated one from the Alexandria database"}, "values": {"magnetic_order": "ferromagnetic", "kind_of_order_is_decided_in_this_method": false, "net_moment_μB_per_formula_unit": 3.0, "magnetisation_T": 0.15, "site_moments_μB": {"Au": -0.04, "Cr": 3.24, "I1": -0.1, "I2": -0.05}, "with_spin_orbit": {"sizes_of_spin_moments_μB": {"Cr": 3.25}, "net_spin_moment_μB_per_formula_unit": 3.02}, "without_it_on_the_same_k_points": {"sizes_of_spin_moments_μB": {"Cr": 3.24}, "net_spin_moment_μB_per_formula_unit": 3.0}, "list_of_orders": [{"order": "spins opposed in none of the Cr–Cr pairs at 4.00 Å, none at 7.04 Å and all at 9.10 Å", "energy_meV_per_magnetic_atom": -0.1}, {"order": "parallel spins", "energy_meV_per_magnetic_atom": 0}, {"order": "spins opposed in none of the Cr–Cr pairs at 4.00 Å, all at 7.04 Å and half at 9.10 Å", "energy_meV_per_magnetic_atom": 1.0}, {"order": "spins opposed in 1/4 of the Cr–Cr pairs at 4.00 Å, none at 7.04 Å and 3/4 at 9.10 Å", "energy_meV_per_magnetic_atom": 7.3}, {"order": "spins opposed in all of the Cr–Cr pairs at 4.00 Å, all at 7.04 Å and half at 9.10 Å", "energy_meV_per_magnetic_atom": 24}]}, "ground_state": {"method": "r²SCAN+U+rVV10", "program": "dft", "energy_above_hull_meV_per_atom": 92}, "notes_on_the_results": {"notes": ["By their coarse meshes of k-points, the list's energies can be several meV off.", "The magnetic order is undecided, since the lowest states are too close to rank with confidence. One of them has opposed spins and no net moment, and the values are for another.", "No state is clearly lower than this one, of those found from 15 collinear starts. The list's distances and energies, per Cr, are from rougher runs with fewer k-points, on the structure relaxed from parallel spins. With the full k-points, and relaxed only where that promised a gain, the best other state lies 0.2 meV per Cr lower. That is so slight that parallel spins are shown by convention. The gap depends on the order: in r²SCAN+U+rVV10 and on the same k-points, another state, with opposed spins and no net moment, has a gap that is 0.10 eV wider. In the rougher runs, an opposed order at +1.0 meV per Cr has a gap in r²SCAN+U+rVV10 that is 0.18 eV wider than parallel spins'. The list leaves out further states, from +14.7 up."]}}